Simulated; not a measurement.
{"formula": "Li3MnCl6", "space_group": "P2_1/c", "property": "effective masses", "method": {"name": "r²SCAN+U without spin–orbit coupling or phonons, as the bare bands' conductivity masses, averaged over each edge's carriers at 300 K", "program": "The DFT code and BoltzTraP2 26.3.1"}, "notes": ["A carrier's mass is the harmonic mean over directions.", "The distance to the next band is the least at one k-point, among the states within 0.1 eV of the edge.", "The moments are held in their order, which a real crystal may have lost at 300 K. Another order, even of nearly the same energy, can halve or double a heavy mass.", "Values are capped at 50 mₑ. A heavier mass is only rough, and the interpolation's noise can make it far too light.", "These masses can depend strongly on the U, and with the same U two codes differed by a quarter in one of our tests. Real carriers in such a crystal may hop as small polarons, which are left out.", "Coordinates of k are in the reciprocal axes of the conventional cell.", "The remaining notes are on the crystal's structure and ground state.", "In our tests on five chlorides and bromides, the gap in r²SCAN with a U was up to 1.5 eV too narrow.", "r²SCAN+U can choose the wrong magnetic order, or give one to a crystal that really has none."], "caution": "Some of these results are doubtful; see the notes after them.", "structure": {"cell": {"a": 6.167, "b": 6.84, "c": 10.975, "beta": 118.84}, "sites": [["Li", "2a", 0, 0, 0], ["Li", "4e", 0.1444, 0.1134, 0.6768], ["Mn", "2d", 0.5, 0, 0.5], ["Cl", "4e", 0.1122, 0.0545, 0.2487], ["Cl", "4e", 0.2443, 0.6721, 0.064], ["Cl", "4e", 0.4002, 0.2169, 0.0731]], "relaxed_in": "r²SCAN+U (U = 1.7 eV on Mn)", "starting_structure": "a calculated one from the Alexandria database"}, "values": {"electron_mass_mₑ": 20, "electron_masses_by_direction_mₑ": {"along b": 8.3, "at 11° from a": 39, "at 11° from the normal to the ab plane": "over 50"}, "electron_density_of_states_mass_mₑ": 14, "effective_density_of_conduction_states_at_300_K_per_cm3": 1.4e+21, "conduction_bottom_at": "zone-boundary point k = (0, 0.5, 0.5)", "distance_to_the_next_conduction_band_of_its_spin_eV": 2.44, "hole_mass_mₑ": 7.2, "hole_masses_by_direction_mₑ": {"at 8° from the normal to the ab plane": 2.7, "along b": 38, "at 8° from a": "over 50"}, "hole_density_of_states_mass_mₑ": 11, "effective_density_of_valence_states_at_300_K_per_cm3": 8.9e+20, "valence_top_at": "zone-boundary point k = (0, 0.5, 0)", "distance_to_the_next_valence_band_of_its_spin_eV": 0.31}, "ground_state": {"method": "r²SCAN+U", "program": "dft", "energy_above_hull_meV_per_atom": 47, "magnetic_order": "antiferromagnetic", "kind_of_order_is_decided_in_this_method": false}, "notes_on_the_results": {"notes": ["Electrons, whose edge lies at the zone-boundary point k = (0, 0.5, 0.5): 8.32 mₑ along b, 39.4 at 11° from a and 160 at 11° from the normal to the ab plane, with a harmonic mean of 19.7. Their density-of-states mass, with all bands and valleys, is 14.5 mₑ. At the edge's own wavevector, the next band of its spin lies 2.60 eV higher. Among the states within 0.1 eV of the edge, that vertical distance falls to about 2.44 eV.", "Holes, whose edge lies at the zone-boundary point k = (0, 0.5, 0): 2.67 mₑ at 8° from the normal to the ab plane, 37.9 along b and 68 at 8° from a, with a harmonic mean of 7.23. Their density-of-states mass, with all bands and valleys, is 10.8 mₑ. At the edge's own wavevector, the next band of its spin lies 0.43 eV lower. Among the states within 0.1 eV of the edge, that vertical distance falls to about 0.31 eV.", "HSE06 puts the valence top at zone-boundary point k = (0.5, 0, −0.5), so the holes' masses may differ from these.", "The gap of these bands, 1.12 eV, is well under HSE06's, 2.19, but HSE06 can overstate the gaps of such compounds, so either may be the nearer.", "The remaining notes are on the crystal's structure and ground state.", "The magnetic order is undecided, since the lowest states are too close to rank with confidence."], "on_the_method": {"known_error": "We have no test on magnets or on bands as narrow as its electrons' and holes', whose masses depend strongly on the functional and the U, and whose real carriers often hop as small polarons."}}, "run_times": {"this_property": ["r²SCAN+U single point with band energies, 6 runs (20 atoms, 96 k-points, spin-polarised): from 15 s (bands at 64 k-points) to 89 s (bands at 320 k-points) on 16 vCPUs, summing to 4.1 min.", "BoltzTraP2, band interpolation and Boltzmann transport (20 atoms, 12 bands, 600 irreducible k-points): 7 s on 4 vCPUs (AMD EPYC).", "Together these used 67 vCPU-minutes."]}}